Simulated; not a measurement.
{"formula": "InAlAs2", "space_group": "P-4m2", "property": "vacancy", "of": {"defect": "Al vacancy", "ends_as": "As on Al's site beside a vacancy of As", "charge": 0}, "method": {"name": "r²SCAN+rVV10 supercell, relaxed in a fixed cell", "program": "dft", "known_error": "In 25 pure metals the vacancy's energy was 0.3 eV from the measured one on average and up to 1.1 eV off, and five vacancies other than O's in compounds with a gap were 0.2 to 1.1 eV too low; no alloy or metallic compound was checked, and of magnetic compounds only two oxides, whose O vacancies were 0.3 and 0.9 eV too high."}, "notes": ["It is in a supercell of 64 atoms that repeats every 11.7 Å.", "In the compound the chemical potential of Al is at most its element's, and wherever it is lower, the vacancy costs less by as much.", "Only the neutral defect was calculated, though in a crystal with a gap a charged one may cost less.", "The remaining notes are on the crystal's structure and ground state.", "The gap in r²SCAN+rVV10 is typically 20 to 30% too narrow, by our tests."], "caution": "Some of these results are doubtful; see the notes after them.", "values": {"formation_energy_with_its_atom_put_in_its_element_eV": 4.28, "the_same_with_no_atom_moved_eV": 4.76, "element_as": "fcc Al (space group Fm-3m)", "change_of_net_moment_muB": 1.0}, "structure": {"cell": {"a": 4.144, "c": 5.875}, "sites": [["In", "1a", 0, 0, 0], ["Al", "1c", 0.5, 0.5, 0.5], ["As", "2g", 0, 0.5, 0.2714]], "relaxed_in": "r²SCAN+rVV10", "starting_structure": "a calculated one, made by putting other elements into a structure from the Materials Project or the Crystallography Open Database and relaxing it with the learned potential PET-OMat"}, "ground_state": {"method": "r²SCAN+rVV10", "program": "dft", "energy_above_hull_meV_per_atom": 12, "magnetic_order": "none"}, "notes_on_the_results": {"notes": ["The energy with no atom moved is rough, since it adds the gain by relaxing as found on the relaxation's coarser k-points.", "Relaxing moves the nearest atoms: 4 As by between 2.32 Å inwards and 0.05 Å outwards. One As atom moves into the empty site and leaves its own, so the defect is an antisite beside a vacancy of As. The distances that shorten by 0.4 Å or more, to under 3.6 Å, are 1 As–As from 4.14 to 2.48 Å, 2 As–As from 3.97 to 2.52 Å, 1 In–In from 4.14 to 3.07 Å and 1 Al–In from 4.15 to 3.11 Å.", "The crystal's gap in r²SCAN+rVV10 is 1.24 eV, and the vacancy leaves 1.0 electrons in it, about 0.7 eV above the valence band. Its empty levels lie down to about 0.1 eV under the conduction band.", "A learned potential (PET-OMat) gave DFT its first guess, and found no other low minimum by pushing the atoms around this vacancy. Three further starting structures for DFT had a new bond between two of the vacancy's anions, or one anion moved into the empty site. One of the second kind gave the lowest form. Such a search can miss a still lower form. Also relaxed: the same site from its first guess, 0.21 eV higher (its largest move is As's 0.24 Å).", "The remaining notes are on the crystal's structure and ground state.", "Another structure of this formula, one from Alexandria in space group I-42d, lies 12 meV per atom below the crystal."]}, "run_times": {"this_property": ["The learned potential PET-OMat, relaxations of a supercell with a vacancy (63 atoms, 1 defect position): 44 s on 16 vCPUs (AMD EPYC).", "r²SCAN+rVV10 relaxation in a fixed cell, 5 runs (63 atoms, 4 k-points): from 28 s (5 steps) to 2.5 min (spin-polarised, 5 steps) on 16 vCPUs, summing to 5.8 min.", "r²SCAN+rVV10 relaxation in a fixed cell, 2 runs (4 k-points): 4.7 min (64 atoms, 8 steps) and 4.8 min (63 atoms, 10 steps) on 4 vCPUs (Intel Xeon).", "r²SCAN+rVV10 single point, 8 runs (63 atoms): from 46 s (4 k-points, spin-polarised) to 5.1 min (3×3×3 k-mesh, spin-polarised) on 16 vCPUs, summing to 13 min.", "r²SCAN+rVV10 single point, 8 runs: from 8 s (4 atoms, 432 k-points) to 4.0 min (63 atoms, 4 k-points, spin-polarised) on 4 vCPUs, summing to 14 min.", "Together these used 6.7 vCPU-hours.", "Its runs, timed or not, include those on the perfect crystal, but not any shared ones behind its element's energy."]}}